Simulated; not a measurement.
{"formula": "Sr2Mg3Pd2", "space_group": "C2/m", "property": "relaxed structure and formation energy", "method": {"name": "r²SCAN", "program": "dft", "known_error": "On alloys and other crystals with few anions or none in our tests, it missed measured formation enthalpies by 0.05 eV per atom and volumes by 1.5% on average. Its competing phases and elements may have used any of our builds. Put on one zero, their energies agreed within 0.13 meV per atom in nine of ten, but about one magnetic run in fifty ended in another state."}, "notes": ["A learned potential took the relaxation's first steps, and DFT finished it. No distortion of lower symmetry was looked for, except any that an order of spins or orbitals brings, so the crystal may be unstable against one.", "The hull is built from a list of measured and predicted phases of these elements, in the same method. Most of those were relaxed by a learned potential and then loosely by DFT, which in a few left the potential's cell as it was.", "In our tests the cohesive energies of 22 transition metals missed by 0.4 eV per atom on average, and a compound carries its elements' errors in proportion.", "The states at the Fermi level are averaged over about 0.1 eV.", "A label such as Mg1 counts that element's sites, in the structure's order.", "The formation energy is relative to fcc Sr (ferromagnetic in r²SCAN, unlike the real metal; the moments lower that metal by about 8 meV per Sr atom), hcp Mg and fcc Pd (ferromagnetic in r²SCAN, unlike the real metal; the moments lower that metal by about 10 meV per Pd atom).", "Our list of phases has no other structure of this formula, so none was compared."], "structure": {"cell": {"a": 11.308, "b": 4.36, "c": 7.951, "beta": 115.82}, "sites": [["Sr", "4i", 0.3598, 0, 0.2211], ["Mg", "2a", 0, 0, 0], ["Mg", "4i", 0.1475, 0, 0.4323], ["Pd", "4i", 0.3642, 0, 0.7912]], "relaxed_in": "r²SCAN", "before_relaxation": {"source": "a calculated one from the Alexandria database", "space_group": "C2/m", "cell": {"a": 11.36, "b": 4.358, "c": 7.996, "beta": 115.63}, "sites": [["Sr", "4i", 0.3598, 0, 0.2201], ["Mg", "2a", 0, 0, 0], ["Mg", "4i", 0.146, 0, 0.4339], ["Pd", "4i", 0.3618, 0, 0.7903]]}}, "values": {"formation_energy_eV_per_atom": -0.474, "energy_above_hull_meV_per_atom": 11, "cohesive_energy_eV_per_atom": 2.89, "band_gap_eV": 0.0, "states_at_fermi_level_per_eV_per_atom": 0.52, "unenhanced_sommerfeld_coefficient_mJ_per_K2_per_mol_of_atoms": 1.23, "density_g_per_cm3": 4.34, "volume_Å3_per_atom": 25.2, "magnetic_order": "none", "dimensions_of_bonding": 3, "is_polar": false, "nearest_neighbours_Å": {"Mg–Pd": 2.77, "Sr–Pd": 3.16}, "neighbours": {"Sr": "4 Pd (1 at 3.16, 2 at 3.31 and 1 at 3.44 Å), 8 Mg at 3.48 to 3.66 Å and 2 Sr at 3.96 Å", "Mg1": "4 Pd at 2.77 Å, 2 Mg at 3.10 Å and 6 Sr (4 at 3.58 and 2 at 3.66 Å) [icosahedron]", "Mg2": "3 Pd (2 at 2.78 and 1 at 2.84 Å), 3 Mg (2 at 3.02 and 1 at 3.10 Å) and 5 Sr (1 at 3.48, 2 at 3.54 and 2 at 3.66 Å)", "Pd": "5 Mg (2 at 2.77, 2 at 2.78 and 1 at 2.84 Å), 4 Sr (1 at 3.16, 2 at 3.31 and 1 at 3.44 Å) and 1 Pd at 3.40 Å"}, "lowest_mixture_of_other_formulas": [{"formula": "SrMg2Pd", "space_group": "Cmcm", "share_of_atoms": 0.571, "formation_energy_eV_per_atom": -0.445, "structure_is_from": "the Materials Project"}, {"formula": "SrMgPd", "space_group": "Pnma", "share_of_atoms": 0.429, "formation_energy_eV_per_atom": -0.537, "structure_is_by_analogy": true}], "energy_above_that_mixture_meV_per_atom": 11}, "notes_on_the_results": {"notes": ["The relaxed crystal is itself among the listed phases, one from Alexandria.", "No moments survive from a start with parallel spins."]}, "run_times": {"relaxation_and_ground_state": ["The learned potential PET-MAD, first guess at the structure, which DFT may not use (7 atoms): 14 s on 4 vCPUs (AMD EPYC).", "r²SCAN single point, 3 runs (7 atoms): from 10 s (192 k-points, light settings) to 19 s (192 k-points, spin-polarised, light settings) on 4 vCPUs (AMD EPYC), summing to 45 s.", "r²SCAN single point (7 atoms, 525 k-points): 12 s on 16 vCPUs (AMD EPYC).", "r²SCAN relaxation (7 atoms, 240 k-points, 4 steps): 9 s on 16 vCPUs (AMD EPYC).", "r²SCAN single point with band energies (7 atoms, 288 k-points, bands at 378 k-points): 13 s on 16 vCPUs (AMD EPYC).", "Together these used 13 vCPU-minutes."]}}